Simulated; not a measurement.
{"formula": "YRhPtSi2", "space_group": "I-4m2", "property": "Bader charges", "method": {"name": "r²SCAN, with Bader's analysis of the density", "program": "our DFT code", "known_error": "In our tests on over 100 crystals, our DFT code's and VASP's mean charges of an element differed by 0.01 e in the median, and by about 0.3 e at most, in perchlorates, where our DFT code's match a calculation with all the electrons."}, "notes": ["A Bader charge is not an oxidation state: in a salt it's usually smaller, and in an alloy it also counts how the atoms share the space.", "Our own script averages the atoms' charges, and gives any maximum of the density on a bond between two like atoms of a non-metal or metalloid to those atoms.", "Electrons between the atoms, as in an electride, count as an atom's unless the density has a maximum there.", "The values leave out spin–orbit coupling."], "caution": "The crystal's structure or ground state is in some doubt; see the notes after the results.", "structure": {"cell": {"a": 4.042, "c": 10.083}, "sites": [["Y", "2a", 0, 0, 0], ["Rh", "2c", 0, 0.5, 0.25], ["Pt", "2d", 0, 0.5, 0.75], ["Si", "4e", 0, 0, 0.3835]], "relaxed_in": "r²SCAN", "starting_structure": "a calculated one from the Alexandria database"}, "values": {"mean_charges_e": {"Y": 1.76, "Rh": -0.85, "Pt": -1.49, "Si": 0.29}, "mean_basin_volumes_Å3": {"Y": 14.6, "Rh": 18.3, "Pt": 21.6, "Si": 13.9}}, "ground_state": {"method": "r²SCAN", "program": "our DFT code", "energy_above_hull_meV_per_atom": 48, "magnetic_order": "none"}, "notes_on_the_results": {"notes": ["The remaining notes are on the crystal's structure and ground state.", "The crystal lies 48 meV per atom above another structure of this formula, one built by analogy with a form of YIrPtSi₂, in space group P4/nmm."]}, "run_times": {"this_property": ["Our DFT code, r²SCAN single point with Bader charges (5 atoms, 1,125 k-points): 23 s on 4 vCPUs (Intel Xeon)."]}}